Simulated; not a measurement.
{"film": "CoSi2", "face": "CoSi₂(110)", "precursor": "Co(acac)3", "co_reactants": ["SiH2I2"], "abbreviations": {"Hacac": "acetylacetone (enol), C5H8O2", "acac": "acetylacetonate, C5H7O2"}, "about": "A calculated cycle of thermal atomic layer deposition (ALD), in growth on one face of the film itself, so it says nothing of nucleation on another material. Its values are calculated, and use a measurement only where they say so. The precursor and the process may never have been tried, and volatility wasn't calculated. * marks an adsorbed species, (g) a gas and (s) a solid. Formulas show which atoms are joined, and no multiple bonds.", "caveat": "In rev-vdW-DF2's tests of this slab with Cl, CO and an adatom, a finer k-mesh than the energies' moved an energy of adsorption by up to 0.03 eV (1.8%), a wider cell (where the site was the same) by 0.02 eV (1.3%), and more held layers by 0.03 eV (1.8%), where the percentages are of those energies' mean size.", "series": ["Thermal ALD on CoSi₂(110) with SiH2I2, in which the metal's precursor changes", "Thermal ALD on CoSi₂(110) from Co(acac)3, in which the co-reactant changes", "Thermal ALD from Co(acac)3 and SiH2I2, in which the film or its face changes"], "conditions": "Co(acac)3 at 10 Pa for 2 s, then SiH2I2 at 100 Pa for 10 s, each followed by 5 s in vacuum.", "method": {"slab": "The slab was cut from the crystal at rev-vdW-DF2's lattice (a = 5.349 Å), and is 7.6 Å thick, with its lowest 60% of atoms held and Co and Si outermost. In rev-vdW-DF2 its surface energy is 16% above that of the lowest face that was tried, (111), at chemical potentials midway between those of the film's equilibria with its two neighbouring solids.", "dft": "Plane-wave PAW DFT in our DFT code. Each adsorbed fragment and each step was calculated alone on a slab about 11 to 14 Å wide. Learned potentials proposed poses and paths, and rev-vdW-DF2 gave the structures and the adsorbates' harmonic vibrations. r²SCAN+rVV10, optB88-vdW and RPBE are single points on those. optB88-vdW is close kin to rev-vdW-DF2, so their agreement shows little. RPBE has no dispersion, and can leave a molecule unbound on those structures, which acts as a false barrier to its landing, so its kinetics means little for bulky precursors.", "network": "The steps were listed by rule: the loss of each ligand, the scissions of small fragments, chosen transfers of H and of ligands, and the ways to volatile products. A step outside that list may be faster. A metal complex or silane that any of our cycles doses is taken only in the pose in which it lands, even where a step makes it on the face. Some have a form that is lower by 0.2 to about 2 eV, so such a step can be far too slow. A larger ligand breaks down only by the one or two routes that a rough search with the learned potential PET-MAD found easiest, and takes H in one order. That choice matters: for one Ru precursor, adding other cycles' carbon fragments cut the growth 7 to 600 times, and the precursor's own deposition thousands of times.", "rates": "Harmonic transition-state theory, on the adsorbates' own modes less a saddle's lowest, with those under 50 cm⁻¹ raised to that, and ideal gases with their full entropy. There's no tunnelling, and equivalent paths count once. Diffusion and a molecule's landing in its adsorbed state are assumed to have no barrier. An atom joins or leaves a solid, with no barrier, as a bare adatom. On a flat face a lone one usually lies well above the solid, so the last ligand may leave more easily at a real step or island. A metal atom can also do so with one of the face's O, as at a kink, and in a further run with one halogen. Either can give etching, which may or may not be real. Where DFT's layers of a compound film's own elements, or of Al or Zn, gather into islands, atoms also pass straight between those and the solids, which can speed etching as well as growth, though a step's values are a lone adatom's. Other atoms first have to leave theirs.", "simulation": "Our own mean-field rate equations, with 15 sites a nm² and nothing fitted to measurements, ran from the clean face for up to 100 cycles. Residues can go on building up for thousands, so even a growth that isn't marked as still changing may later fall, or stop. By-products never return, one with a metal, Si or B but no C or H leaves no faster than its vapour pressure in that functional allows (where it isn't also a reactant, and the calculated solids and 100 Pa of O2 can make it up; RPBE's is often many powers of ten above the others', and can give false etching), and the face keeps its structure. In a cycle, residues stay on top and block the face, and a solid that their chemical potentials favour is only noted. The precursor was also run by itself, on the steps that all its cycles on this face share, and once more with its metal's carbides, nitrides, oxides and phosphides free to grow and one atomic layer of the film within reach. Any carbon of its own can also become graphite, with no barrier, in a third such run, and in no other. In those three its own O, and its N except on a nitride, are crowded as its other fragments are. No other solid has a surface of its own, so the model can miss the growth of an oxide that ends a real window. The cycles ended sooner only where they repeated exactly, or were very slow to integrate. Any others are marked as still changing if their deposit varied by over 5% plus 0.005 atoms a nm² in the last 30, unless they swing. A swing's mean can depend on the time steps. The metal and each calculated compound of the film's two elements can grow, with no barrier to nucleation or to mixing, though a bare metal atom reaches a compound only through its pure solid, and one atomic layer of the earlier film can react in each cycle, or in the whole of a reactant's run by itself. Many windows rest on that depth. Si or B that nothing takes up stays adsorbed, so its dose limits itself by assumption. Bare foreign adatoms that are under 1e-20 a site name no solid, unless the face also holds islands of them, or bare carbon chains.", "crowding": "A fragment's binding weakens as in DFT's layers of it, or of one with the same two or more atoms other than H, and steeply beyond the densest, which a small cell can make too sharp for a large ligand. Any other, and NH3, is raised by the layer's spreading pressure times its van der Waals footprint, and if it's volatile by at most its binding. Any attraction in DFT's layers is left out, unless single atoms gather into islands. A gas with a calculated vapour pressure counts as volatile above 1e-4 Pa, a sharp switch that can itself start or stop the growth. Only this cycle's own layers lend their curves, so another cycle on this face may crowd the same fragment differently. A molecule that may lie on top of the layer takes almost no room, so one that evaporates slowly can pile up past a layer. A metal complex's saddle is raised as its reactants are, and any other by the mean of its two sides. There are no hydrogen bonds between unlike species, so NH3 and H2O are hindered too much. In 5678 of our rev-vdW-DF2 calculations of a fragment or a saddle in a layer of another, made after this rule was chosen, the mean rise was 0.52 eV, and 0.80 eV by this rule, whose mean error was 0.50 eV (77% of the rises' mean size). 40% of those layers were of O, CO, Cl or F, and 75% on pure metals. A full layer can jam, since a step's products need their whole size in it, which can give a false lack of growth. Growth can be very sensitive to those sizes: making one residue 7% smaller cut one cycle's a hundredfold, and giving fragments that differ only in H their own sizes, in place of one, moved some onsets by over 200 K, in several functionals alike. The model also assumes that H crowds only H, that bare metal atoms crowd only each other, that a co-reactant's own O, N, halogen, Si, B, Al or Zn species crowd only each other (but for O beside a halide or oxide precursor), and that all the rest crowd each other. In DFT's layers those groups do crowd each other. The assumption stands in for a real layer's defects and for reactions on top of it, so the groups' amounts can add up to more than a real face holds. One further run has a single group. Where a layer was calculated in two cells, and its lone fragment binds more strongly in the wider one than in the narrower, that gain is left out, as is any smaller repulsion."}, "checks_against_measurements": ["This model missed our pass mark against published processes (70% of each outcome right, and temperatures within 50 K, better than guessing their median and 75% in order). So did an earlier version, whose cases guided its changes. It ran at its own doses, on flat faces, and is fitted to no case, but wasn't built blind to any. Growth counted, self-limited or not, at any temperature that the paper tried, unless one foreign solid stayed favoured. The figures are rev-vdW-DF2's. Its new cases are too few for a pass. Of 6 processes that grew the metal, it grew it in 3, but all of those are just old cases with one more dose. In 6 that grew an oxide or a nitride, it grew no metal, but nothing else either. For 7 precursors, its temperatures of decomposition were a mean 219 K from the published ones (42% of the absolute temperature; +162 K with its sign), or 120 K (23%; +40 K) if their carbon can become graphite, against 85 K for guessing their median. Many of the published ones are only upper bounds, and one is disputed. On the old cases, which are no test of the changes, it grew the metal in 19 of the 24 that did (RPBE in 4, and rev-vdW-DF2 in 2 if every adsorbate crowds every other), and wrongly in 3 of the 11 that didn't. It was off by 78 K (16%; +58 K) in 18 lowest reported temperatures of growth, against 47 K for guessing, and by 267 K (50%; +255 K) in 8 of decomposition, or 126 K (24%; +37 K) with graphite, against 86 K. Temperatures outside 50 to 650 °C count as those ends, and without graphite 9 of the 15 precursors didn't decompose below 650 °C. Most of the processes that grew the metal burn the ligands of Ru, Rh or Ir, and none confirms the model's growth from a chloride, or of a silicide or an aluminide.", "The model also missed our pass mark on published processes for Co, Cu, Ni, Pt, W and four nitrides, with no silicide or aluminide among them. They were listed beforehand, but the model was then changed after runs on closely related cycles, and a few weren't calculated. In rev-vdW-DF2 it grew the metal in 13 of 15 that did (7 if every adsorbate crowds every other, and 4 in RPBE), though two of those were only a Cu precursor's own decomposition. The count stayed at 13 until more of nitrogen's steps were added, which made it 14, but that came after these results had been seen, so the gain is no test. It grew the metal in just 2 of 12 more that had been set aside as poorer tests. It grew a conducting nitride in 2 of 10 that did, and only from 450 °C. Of 28 that gave an oxide, another nitride or nothing, it wrongly grew the conductor in 11 (4 with that crowding), and nothing in 14. With O₂ or O₃ as the only co-reactant, all 12 processes of Co, Cu, Ni and W really gave oxides, but it gave the metal in 7. It was off by a mean 122 K (23% of the absolute temperature; +89 K with its sign) in 11 lowest reported temperatures of growth, most of all on the nitrides, against 79 K for guessing their median. In 11 temperatures of decomposition, many only bounds and none on Cu or Ni, it was off by 264 K (51%; +264 K), or 135 K (26%; +84 K) with graphite, against 66 K. Those figures count as 650 °C the 2 that didn't grow below that, and the 7 that didn't decompose (1 with graphite).", "Against the tabulated enthalpies of 26 whole reactions of 12 precursors (halides, carbonyls and RuO₄), for each molecule of precursor, the mean absolute error was 1.57 eV (47% of the mean size) in rev-vdW-DF2, 1.59 (47%) in r²SCAN+rVV10, 1.94 (57%) in optB88-vdW and 1.76 (52%) in RPBE. Every one was too far uphill in every method, so the methods' spread doesn't show this error. VASP repeated three of them in all but RPBE, and was a further 0.05 to 0.36 eV uphill (2% to 13% of the error). In rev-vdW-DF2, 93 differences between them of over 0.3 eV (5.1 on average) were 15% off, and 95% had the right sign. So rev-vdW-DF2 missed our pass mark (0.5 eV and 15%). For 3 that burn two precursors' ligands, the mean absolute error was 5.53 eV (8.9% of the mean size) in rev-vdW-DF2, 4.46 (7.1%) in r²SCAN+rVV10, 5.67 (9.1%) in optB88-vdW and 4.88 (7.8%) in RPBE. So rev-vdW-DF2 missed our pass mark (the same).", "Against 15 barriers of small molecules on Ru, Rh, Ir and NiAl, derived from measurements (three are those of functionals that match molecular beams, one of them RPBE), the mean absolute error was 0.41 eV (46% of the mean size) in rev-vdW-DF2, 0.50 (55%) in r²SCAN+rVV10, 0.35 (39%) in optB88-vdW and 0.16 (18%) in RPBE. On average rev-vdW-DF2 put the 7 from the gas 0.56 eV (77%) too low, the 5 splittings on the surface 0.29 eV (31%) too low and the 3 recombinations 0.28 eV (22%) too high. In rev-vdW-DF2, 29 differences between them of over 0.2 eV (0.87 on average) were 58% off, and 86% had the right sign. So rev-vdW-DF2 missed our pass mark (0.2 eV and 25%, with differences under 50% off and 85% right in sign). RPBE met it. Trends between faces are barely tested. No measured case had a halogen, a precursor or a large ligand, or was on Mo or a silicide.", "Against 9 binding energies of H, O and small molecules on Ru, Rh and Ir, derived from measurements, the mean absolute error was 0.33 eV (29% of the mean size) in rev-vdW-DF2, 0.49 (43%) in r²SCAN+rVV10, 0.33 (29%) in optB88-vdW and 0.29 (25%) in RPBE. In rev-vdW-DF2, all of them were too strong. RPBE's error is mostly that of NH₃ and two alkanes, which it binds too weakly or not at all. In rev-vdW-DF2, 7 differences between them of over 0.2 eV (0.61 on average) were 25% off, and 100% had the right sign. So rev-vdW-DF2 missed our pass mark (0.2 eV and 25%, with differences under 50% off and 85% right in sign). Trends between faces are barely tested. No measured case had a halogen, a precursor or a large ligand, or was on Mo or a compound."], "this_network": {"fragments": 101, "steps": {"with a saddle": 133, "with no saddle on their lowest proposed path": 3, "with an estimated top": 4, "dropped, since a fragment of theirs falls apart by itself": 2}, "layers": 16}, "how_steps_are_given": "Each functional's list is the reaction energy and the barrier (electronic, in eV), and log10 of the rate constant per second at 200, 300 and 400 °C. All are for the bare face, and count from reactants that lie apart, so crowding changes them. A rate is the constant times each reactant's coverage, and a landing's is for one site at its dose's pressure. The bonds and the prefactor are rev-vdW-DF2's, and the prefactor goes with the electronic barrier at 300 °C. The lists of fastest steps rank only scissions, chosen transfers and desorption, and not additions or most other reverse steps, which may be faster.", "cycle": {"simulation": "rev-vdW-DF2's at 400 °C", "outcome": "no growth of CoSi2, with solid C favoured", "route": "A closed route for one unit of film, which doesn't run at any useful rate. It's pieced together from the commonest steps in any of that simulation's cycles, with a preference for taking up a co-reactant and for ordinary by-products.", "net": {"reaction": "Co(acac)3(g) + 2 SiH2I2(g) → CoSi2(s) + 3 CH3CCH(g) + 6 CO(g) + 9/2 H2(g) + 4 HI(g)", "electronic energy, and free energy at 200, 300 and 400 °C with each gas at 1 bar, in eV": {"rev-vdW-DF2": [15.92, 3.86, 1.73, -0.4], "r²SCAN+rVV10": [17.85, 5.78, 3.65, 1.52], "optB88-vdW": [16.05, 3.98, 1.85, -0.28], "RPBE": [13.27, 1.2, -0.93, -3.06]}, "agreement": "The functionals disagree on the sign at 300 °C, where they differ by up to 4.58 eV, or 225% of its mean size.", "by_other_methods": {"about": "Enthalpy at 298 K, partly from measurement. The gases and the solid's free atoms are in each method, in Gaussians, with rev-vdW-DF2's vibrations. The atoms condense by their elements' measured enthalpies of sublimation (CRC Handbook, 2000), and a compound forms from its elements in rev-vdW-DF2. It has no spin–orbit coupling, whose lowering of a heavy atom would put deposition further downhill. No rate or simulation uses it. Against the tabulated enthalpies of 12 reductions of gaseous halides and oxides by H₂, the mean absolute error was 0.46 eV (20% of the mean size) in ωB97M-V, 0.55 (23%) in ωB97M(2) and 0.35 (15%) in CCSD(T). So ωB97M-V missed our pass mark (0.5 eV and 15%). On the 26 reactions by which the slabs' methods were checked, the mean absolute error was 0.72 eV (21% of the mean size) in ωB97M-V, 0.85 (25%) in ωB97M(2) and 0.32 (9.4%) in CCSD(T). On the 3 that burn ligands, the mean absolute error was 1.68 eV (2.7% of the mean size) in ωB97M-V, 1.68 (2.7%) in ωB97M(2) and 0.32 (2.1%) in CCSD(T) (on the 1 that gave a value). No scored case had Rh or Ir. The double hybrid ωB97M(2) can break down on Ni and Co complexes: it gives 4.0 eV for Ni(CO)4 → Ni + 4 CO, over twice CCSD(T)'s 1.9. No scored case had Co.", "enthalpy_at_25_°C_eV": {"ωB97M-V": 11.97, "ωB97M(2)": 12.6}}}, "doses": [{"dose": "Co(acac)3", "sum": "Co(acac)3(g) + 3 C2* + 2 Si* → CoSi2(s) + 3 CH3CCH(g) + 3 CH2CCC* + 3/2 H2(g) + 6 O*", "steps": [{"step": "Co(acac)3(g) → Co(acac)3*", "rev-vdW-DF2": [-1.95, 0.0, 3.6, 3.6, 3.6], "r²SCAN+rVV10": [-2.53, 0.0, 3.6, 3.6, 3.6], "optB88-vdW": [-2.01, 0.0, 3.6, 3.6, 3.6], "RPBE": [1.55, 1.55, -22.6, -19.7, -17.7]}, {"step": "Co(acac)3* → Co(acac)2* + acac*", "note": "Its top is the highest of several saddles.", "rev-vdW-DF2": [-2.16, 0.74, 6.7, 8.0, 9.0], "r²SCAN+rVV10": [-2.03, 0.64, 7.8, 8.9, 9.7], "optB88-vdW": [-2.11, 0.67, 7.5, 8.7, 9.6], "RPBE": [-1.95, 0.45, 9.8, 10.6, 11.2], "bonds_at_the_saddle": "Co–O 3.01 Å", "log10_prefactor": 14.6}, {"step": "Co(acac)2* → Co(acac)* + acac*", "rev-vdW-DF2": [-1.63, 0.94, 3.5, 5.3, 6.5], "r²SCAN+rVV10": [-1.48, 0.51, 8.1, 9.1, 9.7], "optB88-vdW": [-1.41, 0.9, 4.0, 5.6, 6.8], "RPBE": [-1.59, 0.23, 11.1, 11.5, 11.8], "bonds_at_the_saddle": "Co–O 2.28 Å", "log10_prefactor": 13.6}, {"step": "Co(acac)* → Co* + acac*", "rev-vdW-DF2": [-0.72, 0.66, 5.2, 6.5, 7.3], "r²SCAN+rVV10": [-0.77, 0.72, 4.6, 5.9, 6.9], "optB88-vdW": [-0.75, 0.59, 6.0, 7.1, 7.9], "RPBE": [-0.8, 0.62, 5.7, 6.8, 7.7], "bonds_at_the_saddle": "Co–C 2.84 Å", "log10_prefactor": 12.3}, {"step": "acac* → CH3C(CH)O* + CH3CO*", "times": "3", "rev-vdW-DF2": [-0.03, 0.61, 7.5, 8.6, 9.4], "r²SCAN+rVV10": [-0.15, 0.64, 7.2, 8.3, 9.1], "optB88-vdW": [-0.02, 0.61, 7.6, 8.6, 9.4], "RPBE": [-0.21, 0.52, 8.5, 9.4, 10.1], "bonds_at_the_saddle": "C–C 2.16 Å", "log10_prefactor": 14.0}, {"step": "CH3C(CH)O* → CH3CCH* + O*", "times": "3", "rev-vdW-DF2": [-1.07, 0.48, 8.0, 8.8, 9.4], "r²SCAN+rVV10": [-1.17, 0.48, 8.0, 8.8, 9.4], "optB88-vdW": [-1.11, 0.51, 7.7, 8.6, 9.2], "RPBE": [-1.02, 0.59, 6.8, 7.9, 8.6], "bonds_at_the_saddle": "C–O 1.74 Å", "log10_prefactor": 13.1}, {"step": "CH3CCH* → CH3CCH(g)", "times": "3", "rev-vdW-DF2": [2.52, 2.52, -8.2, -3.6, -0.5], "r²SCAN+rVV10": [2.87, 2.87, -11.9, -6.7, -3.1], "optB88-vdW": [2.44, 2.44, -7.3, -2.9, 0.1], "RPBE": [1.69, 1.69, 0.7, 3.6, 5.7], "log10_prefactor": 18.5}, {"step": "CH3CO* → CH3C* + O*", "times": "3", "rev-vdW-DF2": [-1.15, 0.56, 7.1, 8.0, 8.7], "r²SCAN+rVV10": [-1.34, 0.64, 6.2, 7.3, 8.1], "optB88-vdW": [-1.16, 0.57, 7.0, 7.9, 8.6], "RPBE": [-1.11, 0.69, 5.6, 6.8, 7.7], "bonds_at_the_saddle": "C–O 1.73 Å", "log10_prefactor": 12.9}, {"step": "CH3C* → CH2C* + H*", "times": "3", "rev-vdW-DF2": [0.58, 0.98, 2.9, 4.5, 5.6], "r²SCAN+rVV10": [0.66, 0.99, 2.7, 4.4, 5.5], "optB88-vdW": [0.48, 1.04, 2.2, 3.9, 5.2], "RPBE": [0.72, 1.1, 1.6, 3.4, 4.7], "bonds_at_the_saddle": "C–H 1.73 Å", "log10_prefactor": 13.1}, {"step": "CH2C* + C2* → CH2CCC*", "times": "3", "rev-vdW-DF2": [-0.79, 0.88, 4.3, 5.9, 7.1], "r²SCAN+rVV10": [-0.79, 0.91, 4.0, 5.7, 6.8], "optB88-vdW": [-0.6, 1.0, 3.1, 4.9, 6.2], "RPBE": [-0.72, 0.92, 3.9, 5.6, 6.7], "bonds_at_the_saddle": "C–C 2.31 Å", "log10_prefactor": 13.7}, {"step": "2 H* → H2*", "times": "3/2", "rev-vdW-DF2": [0.13, 0.34, 10.7, 11.4, 11.8], "r²SCAN+rVV10": [0.29, 0.49, 9.2, 10.1, 10.7], "optB88-vdW": [0.09, 0.34, 10.7, 11.4, 11.8], "RPBE": [0.07, 0.31, 11.1, 11.7, 12.1], "bonds_at_the_saddle": "H–H 1.38 Å", "log10_prefactor": 14.4}, {"step": "H2* → H2(g)", "times": "3/2", "rev-vdW-DF2": [0.39, 0.39, 11.3, 11.8, 12.2], "r²SCAN+rVV10": [0.52, 0.52, 9.9, 10.7, 11.2], "optB88-vdW": [0.36, 0.36, 11.6, 12.1, 12.4], "RPBE": [0.22, 0.22, 13.0, 13.1, 13.1], "log10_prefactor": 15.3}, {"step": "Co* → Co(s)", "reaction_energy_eV": {"rev-vdW-DF2": 1.18, "r²SCAN+rVV10": 1.08, "optB88-vdW": 1.07, "RPBE": 1.26}}, {"step": "Co(s) + Si* → CoSi(s)", "reaction_energy_eV": {"rev-vdW-DF2": -1.18, "r²SCAN+rVV10": -0.94, "optB88-vdW": -1.02, "RPBE": -1.03}}, {"step": "CoSi(s) + Si* → CoSi2(s)", "reaction_energy_eV": {"rev-vdW-DF2": -0.18, "r²SCAN+rVV10": -0.16, "optB88-vdW": -0.19, "RPBE": -0.08}}]}, {"dose": "SiH2I2", "sum": "2 SiH2I2(g) + 3 CH2CCC* + 6 O* → 6 CO(g) + 3 H2(g) + 4 HI(g) + 3 C2* + 2 Si*", "steps": [{"step": "SiH2I2(g) → SiH2I2*", "times": "2", "rev-vdW-DF2": [-0.98, 0.0, 4.7, 4.6, 4.6], "r²SCAN+rVV10": [-1.06, 0.0, 4.7, 4.6, 4.6], "optB88-vdW": [-1.03, 0.0, 4.7, 4.6, 4.6], "RPBE": [0.03, 0.03, -0.3, 0.0, 0.3]}, {"step": "CH2CCC* → CH2C* + C2*", "times": "3", "rev-vdW-DF2": [0.79, 1.68, -3.9, -0.9, 1.3], "r²SCAN+rVV10": [0.79, 1.7, -4.2, -1.1, 1.1], "optB88-vdW": [0.6, 1.6, -3.0, -0.2, 1.9], "RPBE": [0.72, 1.64, -3.5, -0.6, 1.5], "bonds_at_the_saddle": "C–C 2.31 Å", "log10_prefactor": 13.9}, {"step": "SiH2I2* → SiHI2* + H*, with no saddle by assumption", "times": "2", "note": "Many starts of SiH2I2* fell apart as they relaxed on the learned potential PET-MAD, so the simulation lets it split and rejoin with no saddle, beside any path that has one. DFT didn't test that.", "reaction_energy_eV": {"rev-vdW-DF2": -0.91, "r²SCAN+rVV10": -1.12, "optB88-vdW": -0.78, "RPBE": -0.73}}, {"step": "SiHI2* → SiI2* + H*", "times": "2", "rev-vdW-DF2": [-0.06, 0.25, 10.9, 11.3, 11.6], "r²SCAN+rVV10": [-0.04, 0.28, 10.6, 11.1, 11.4], "optB88-vdW": [0.01, 0.27, 10.7, 11.1, 11.4], "RPBE": [-0.06, 0.07, 12.7, 12.8, 12.9], "bonds_at_the_saddle": "Si–H 2.14 Å", "log10_prefactor": 13.5}, {"step": "SiI2* → SiI* + I*", "times": "2", "rev-vdW-DF2": [-0.55, 0.27, 9.5, 10.0, 10.3], "r²SCAN+rVV10": [-0.93, 0.16, 10.7, 11.0, 11.2], "optB88-vdW": [-0.44, 0.24, 9.8, 10.3, 10.6], "RPBE": [-0.71, 0.2, 10.2, 10.6, 10.9], "bonds_at_the_saddle": "I–Si 3.32 Å", "log10_prefactor": 12.4}, {"step": "CH2C* → CHC* + H*", "times": "3", "rev-vdW-DF2": [0.41, 1.16, 2.1, 4.0, 5.4], "r²SCAN+rVV10": [0.14, 0.96, 4.3, 5.8, 6.9], "optB88-vdW": [0.56, 1.36, 0.0, 2.3, 3.9], "RPBE": [0.53, 1.21, 1.6, 3.6, 5.1], "bonds_at_the_saddle": "C–H 1.55 Å", "log10_prefactor": 14.3}, {"step": "CHC* → C2* + H*", "times": "3", "rev-vdW-DF2": [0.43, 1.29, 0.8, 3.1, 4.6], "r²SCAN+rVV10": [0.31, 1.4, -0.4, 2.0, 3.7], "optB88-vdW": [0.41, 1.31, 0.6, 2.9, 4.5], "RPBE": [0.49, 1.3, 0.7, 2.9, 4.5], "bonds_at_the_saddle": "C–H 1.61 Å", "log10_prefactor": 14.4}, {"step": "SiI* → Si* + I*", "times": "2", "rev-vdW-DF2": [0.08, 0.39, 8.5, 9.3, 9.8], "r²SCAN+rVV10": [0.06, 0.54, 7.0, 8.0, 8.7], "optB88-vdW": [0.0, 0.35, 9.0, 9.7, 10.1], "RPBE": [0.31, 0.72, 5.1, 6.4, 7.3], "bonds_at_the_saddle": "Si–I 3.06 Å", "log10_prefactor": 12.7}, {"step": "C2* → 2 C*", "times": "3", "rev-vdW-DF2": [0.64, 1.59, -3.5, -0.6, 1.4], "r²SCAN+rVV10": [0.49, 1.84, -6.2, -2.8, -0.5], "optB88-vdW": [0.66, 1.55, -3.1, -0.3, 1.7], "RPBE": [0.55, 1.69, -4.5, -1.5, 0.7], "bonds_at_the_saddle": "C–C 2.17 Å", "log10_prefactor": 13.3}, {"step": "C* + O* → CO*", "times": "6", "rev-vdW-DF2": [0.12, 2.18, -9.8, -5.7, -2.9], "r²SCAN+rVV10": [0.36, 2.5, -13.1, -8.5, -5.3], "optB88-vdW": [0.15, 2.21, -10.1, -6.0, -3.1], "RPBE": [-0.16, 2.23, -10.2, -6.1, -3.2], "bonds_at_the_saddle": "C–O 1.78 Å", "log10_prefactor": 13.5}, {"step": "CO* → CO(g)", "times": "6", "rev-vdW-DF2": [1.72, 1.72, -1.8, 1.2, 3.3], "r²SCAN+rVV10": [1.85, 1.85, -3.2, 0.1, 2.4], "optB88-vdW": [1.71, 1.71, -1.7, 1.3, 3.4], "RPBE": [1.39, 1.39, 1.7, 4.1, 5.8], "log10_prefactor": 16.3}, {"step": "2 H* → H2*", "times": "3", "values": "as above"}, {"step": "H2* → H2(g)", "times": "3", "values": "as above"}, {"step": "H* + I* → HI*", "times": "4", "rev-vdW-DF2": [1.24, 1.34, -0.2, 2.3, 4.0], "r²SCAN+rVV10": [1.54, 1.64, -3.3, -0.3, 1.8], "optB88-vdW": [1.17, 1.3, 0.3, 2.6, 4.3], "RPBE": [1.07, 1.21, 1.2, 3.4, 5.0], "bonds_at_the_saddle": "I–H 1.73 Å", "log10_prefactor": 14.1}, {"step": "HI* → HI(g)", "times": "4", "rev-vdW-DF2": [0.53, 0.53, 9.4, 10.3, 10.8], "r²SCAN+rVV10": [0.58, 0.58, 8.9, 9.9, 10.5], "optB88-vdW": [0.57, 0.57, 9.1, 9.9, 10.6], "RPBE": [0.09, 0.09, 13.0, 13.1, 13.1], "log10_prefactor": 14.9}]}]}, "competing_reactions": {"fastest_steps_of_each_reactant_and_ligand": {"Co(acac)3*": [{"step": "Co(acac)3* → Co(acac)2* + acac*", "values": "as above"}, {"step": "Co(acac)3* → Co(CH3C(O)CC(CH3)O)(acac)2* + H*", "rev-vdW-DF2": [-1.05, 0.71, 6.9, 8.0, 8.8], "r²SCAN+rVV10": [-1.36, 0.66, 7.4, 8.4, 9.2], "optB88-vdW": [-1.01, 0.81, 5.8, 7.1, 8.0], "RPBE": [-0.85, 0.96, 4.2, 5.8, 6.9], "bonds_at_the_saddle": "C–H 1.66 Å", "log10_prefactor": 14.3}, {"step": "Co(acac)3* → Co(acac)3(g)", "rev-vdW-DF2": [1.95, 1.95, 2.0, 5.7, 8.2], "r²SCAN+rVV10": [2.53, 2.53, -4.2, 0.5, 3.8], "optB88-vdW": [2.01, 2.01, 1.4, 5.2, 7.8], "RPBE": [-1.55, 0.0, 13.0, 13.1, 13.1], "log10_prefactor": 22.8}], "SiH2I2*": [{"step": "SiH2I2* → SiHI2* + H*, with no saddle by assumption", "values": "as above"}, {"step": "SiH2I2* → SiHI2* + H*", "note": "Its lowest proposed path had no saddle. Any further barrier is the height of a pose on that path over the lowest one.", "rev-vdW-DF2": [-0.91, 0.21, 10.8, 11.3, 11.7], "r²SCAN+rVV10": [-1.12, 0.26, 10.3, 10.9, 11.3], "optB88-vdW": [-0.78, 0.17, 11.3, 11.7, 12.0], "RPBE": [-0.73, 0.06, 12.4, 12.6, 12.8], "log10_prefactor": 13.2}, {"step": "SiH2I2* → SiH2I* + I*", "rev-vdW-DF2": [-1.14, 0.26, 10.0, 10.5, 10.8], "r²SCAN+rVV10": [-1.37, 0.33, 9.3, 9.9, 10.3], "optB88-vdW": [-1.03, 0.29, 9.6, 10.2, 10.5], "RPBE": [-0.98, 0.34, 9.1, 9.7, 10.2], "bonds_at_the_saddle": "Si–I 2.64 Å", "log10_prefactor": 12.8}, {"step": "SiH2I2* → SiH2I2(g)", "rev-vdW-DF2": [0.98, 0.98, 7.3, 8.9, 10.0], "r²SCAN+rVV10": [1.06, 1.06, 6.4, 8.2, 9.4], "optB88-vdW": [1.03, 1.03, 6.7, 8.4, 9.6], "RPBE": [-0.03, 0.0, 13.0, 13.1, 13.1], "log10_prefactor": 17.5}], "acac*": [{"step": "acac* → CH3C(O)CC(CH3)O* + H*", "rev-vdW-DF2": [0.21, 0.66, 8.1, 9.1, 9.8], "r²SCAN+rVV10": [0.15, 0.7, 7.6, 8.6, 9.4], "optB88-vdW": [0.2, 0.67, 7.9, 8.9, 9.7], "RPBE": [0.23, 0.73, 7.3, 8.4, 9.2], "bonds_at_the_saddle": "C–H 1.88 Å", "log10_prefactor": 14.8}, {"step": "acac* → CH3C(CH)O* + CH3CO*", "values": "as above"}, {"step": "acac* → CH3CCHC(CH3)O* + O*", "rev-vdW-DF2": [-1.22, 0.56, 7.6, 8.5, 9.2], "r²SCAN+rVV10": [-1.37, 0.56, 7.5, 8.5, 9.2], "optB88-vdW": [-1.24, 0.59, 7.2, 8.2, 8.9], "RPBE": [-1.21, 0.67, 6.4, 7.5, 8.4], "bonds_at_the_saddle": "C–O 1.78 Å", "log10_prefactor": 13.4}]}, "the_precursor_alone": {"about": "One dose and purge of the precursor on the clean face at 400 °C, in rev-vdW-DF2's simulation.", "gases_given_off_less_taken_up_per_nm2": {"H2(g)": 4.2, "Co(acac)3(g)": -0.63, "CH3CCH(g)": 0.18, "C2H2(g)": 0.028}, "left_on_each_nm2": {"Si*": 7.4, "Co*": 3.8, "O*": 3.8, "CH2CCC*": 0.91, "CH2CCCCH*": 0.75, "C2*": 0.74}, "one_of_its_routes": "Co(acac)3(g) → Co* + 3 CH2CCCCH* + 6 H2(g) + 6 O*", "steps": [{"step": "Co(acac)3(g) → Co(acac)3*", "values": "as above"}, {"step": "Co(acac)3* → Co(acac)2* + acac*", "values": "as above"}, {"step": "Co(acac)2* → Co(acac)* + acac*", "values": "as above"}, {"step": "Co(acac)* → Co(CH3C(O)CC(CH3)O)* + H*", "note": "Its top is the highest of several saddles.", "rev-vdW-DF2": [-0.03, 0.65, 6.7, 7.8, 8.6], "r²SCAN+rVV10": [-0.09, 0.73, 5.8, 7.1, 8.0], "optB88-vdW": [0.02, 0.7, 6.1, 7.4, 8.2], "RPBE": [-0.14, 0.53, 8.0, 8.9, 9.6], "bonds_at_the_saddle": "C–H 1.11 Å", "log10_prefactor": 13.5}, {"step": "Co(CH3C(O)CC(CH3)O)* → Co* + CH3C(O)CC(CH3)O*", "rev-vdW-DF2": [-0.48, 0.37, 8.7, 9.4, 9.9], "r²SCAN+rVV10": [-0.53, 0.36, 8.7, 9.4, 9.9], "optB88-vdW": [-0.57, 0.3, 9.3, 9.9, 10.3], "RPBE": [-0.43, 0.15, 10.9, 11.2, 11.5], "bonds_at_the_saddle": "Co–C 2.70 Å", "log10_prefactor": 12.6}, {"step": "acac* → CH3C(O)CC(CH3)O* + H*", "times": "2", "values": "as above"}, {"step": "CH3C(O)CC(CH3)O* → CH3CCC(CH3)O* + O*", "times": "3", "rev-vdW-DF2": [-0.99, 0.58, 7.4, 8.4, 9.2], "r²SCAN+rVV10": [-1.04, 0.54, 7.8, 8.8, 9.5], "optB88-vdW": [-1.01, 0.68, 6.2, 7.5, 8.4], "RPBE": [-1.11, 0.47, 8.6, 9.4, 10.0], "bonds_at_the_saddle": "C–O 1.72 Å", "log10_prefactor": 13.5}, {"step": "CH3CCC(CH3)O* → CH3CCCCH3* + O*", "times": "3", "rev-vdW-DF2": [-0.79, 0.74, 4.8, 6.1, 7.0], "r²SCAN+rVV10": [-0.84, 0.65, 5.8, 6.9, 7.6], "optB88-vdW": [-0.82, 0.85, 3.7, 5.2, 6.2], "RPBE": [-0.79, 1.11, 0.9, 2.8, 4.2], "bonds_at_the_saddle": "C–O 1.54 Å", "log10_prefactor": 12.6}, {"step": "CH3CCCCH3* → CH3CCCCH2* + H*", "times": "3", "rev-vdW-DF2": [0.08, 0.54, 7.4, 8.2, 8.7], "r²SCAN+rVV10": [-0.12, 0.38, 9.2, 9.6, 10.0], "optB88-vdW": [0.07, 0.65, 6.2, 7.2, 7.9], "RPBE": [0.29, 0.95, 3.1, 4.6, 5.7], "bonds_at_the_saddle": "C–H 1.56 Å", "log10_prefactor": 12.9}, {"step": "CH3CCCCH2* → CH2CCCCH2* + H*", "times": "3", "rev-vdW-DF2": [0.37, 0.73, 6.2, 7.3, 8.0], "r²SCAN+rVV10": [0.3, 0.74, 6.0, 7.2, 8.0], "optB88-vdW": [0.51, 0.88, 4.5, 5.9, 6.9], "RPBE": [0.69, 1.02, 3.0, 4.7, 5.9], "bonds_at_the_saddle": "C–H 1.72 Å", "log10_prefactor": 13.6}, {"step": "CH2CCCCH2* → CH2CCCCH* + H*", "times": "3", "rev-vdW-DF2": [0.18, 0.6, 7.4, 8.4, 9.0], "r²SCAN+rVV10": [0.01, 0.55, 8.0, 8.8, 9.4], "optB88-vdW": [0.26, 0.67, 6.7, 7.8, 8.6], "RPBE": [0.29, 0.75, 5.9, 7.1, 8.0], "bonds_at_the_saddle": "C–H 1.73 Å", "log10_prefactor": 13.7}, {"step": "2 H* → H2*", "times": "6", "values": "as above"}, {"step": "H2* → H2(g)", "times": "6", "values": "as above"}]}, "by_thermodynamics": {"about": "Each reactant's most favourable overall reaction by itself or with the film, whatever its rate, among the calculated solids and this network's gases, by rev-vdW-DF2's free energy at 300 °C.", "Co(acac)3": {"reaction": "19 CoSi2(s) + Co(acac)3(g) → 20 CoSi(s) + 3 SiO2(s) + 15 SiC(s) + 21/2 H2(g)", "electronic energy, and free energy at 200, 300 and 400 °C with each gas at 1 bar, in eV": {"rev-vdW-DF2": [-18.34, -24.27, -25.04, -25.79], "r²SCAN+rVV10": [-18.77, -24.7, -25.47, -26.23], "optB88-vdW": [-19.28, -25.2, -25.98, -26.73], "RPBE": [-12.82, -18.75, -19.52, -20.28]}, "agreement": "The functionals agree on the sign at 300 °C, where they differ by up to 6.46 eV, or 27% of its mean size."}, "SiH2I2": {"reaction": "SiH2I2(g) → 1/2 Si(s) + 1/2 SiI4(g) + H2(g)", "electronic energy, and free energy at 200, 300 and 400 °C with each gas at 1 bar, in eV": {"rev-vdW-DF2": [-0.11, -0.29, -0.32, -0.35], "r²SCAN+rVV10": [-0.06, -0.24, -0.27, -0.3], "optB88-vdW": [-0.1, -0.27, -0.3, -0.34], "RPBE": [0.06, -0.11, -0.14, -0.17]}, "agreement": "The functionals agree on the sign at 300 °C, where they differ by up to 0.18 eV, or 70% of its mean size."}}, "decomposition_in_the_gas": {"method": "Single points in Gaussian bases in our DFT code, on PBE0-D3(BJ) structures, for the single steps that a search with the learned potential OrbMol-v2 found likeliest. Saddles have transition-state theory's rates, and bonds that break without one a ceiling, from rejoining at every collision. The rates are for 10 Pa of the vapour in 100 Pa of N2, and are forward ones alone, so less is lost where the products rejoin. Surfaces, chains and routes of several steps aren't counted, and can be far faster. Against 5 measured rates of silanes' and aluminium alkyls' eliminations at high pressure, the rates were off by a mean factor of 18.1 in ωB97M-V, 19.8 in PBE0-D3(BJ) and 86.0 in r²SCAN-D4. As free-energy barriers, in ωB97M-V, 8 differences between them of over 0.2 eV (0.68 on average) were 29% off, and 100% had the right sign. So ωB97M-V missed our pass mark (tenfold, with differences under 50% off and 85% right in sign). No transition metal's rate was checked, nor the slowing at low pressure. These rates aren't in the simulation.", "Co(acac)3": {"fastest_at_400_°C": "Co(acac)3 → Co(acac)2 + acac", "doubts": ["Some of these results are doubtful; see the notes after them."], "log10 of a ceiling on the calculated channels' forward rate per second at 200, 300 and 400 °C": {"ωB97M-V": [3.7, 6.5, 6.8], "PBE0-D3(BJ)": [6.1, 6.8, 6.8], "r²SCAN-D4": [-4.1, 0.7, 4.1], "ωB97M(2)": [-4.9, 0.1, 3.5]}, "notes_on_the_results": {"doubts": ["The fastest channel, Co(acac)3 → Co(acac)2 + acac, needs a change of spin, so its real rate may be lower by many powers of ten."]}}, "SiH2I2": {"fastest_at_400_°C": "SiH2I2 → SiHI + HI", "log10 of the calculated channels' forward rate per second at 200, 300 and 400 °C": {"ωB97M-V": [-13.2, -8.7, -5.7], "PBE0-D3(BJ)": [-14.2, -9.5, -6.2], "r²SCAN-D4": [-14.1, -9.3, -6.1], "ωB97M(2)": [-13.8, -9.3, -6.1], "CCSD(T)": [-13.5, -9.0, -5.8]}}}}, "simulated_growth": {"about": "Simulated every 25 °C. Growth is the metal's atoms a nm² in the last cycle, and counts from 0.15. It's unlimited, as in chemical vapour deposition, if it's over 30 or if a dose of the precursor by itself still deposits over a quarter as much after 200 to 1,900 s of it, on the shared steps, which lack any traps or routes that this cycle's add. That deposit may then still be changing, by tenfold or more. What one reactant deposits otherwise is named at about that share, and etching is a net loss of the metal. Such rates assume an endless supply of gas. Self-limited growth needn't be saturated, since the cycle may clear the residues that stop a reactant by itself. A window is where growth is self-limited, the metal's share of the deposit is within 9 at.% of the film's, the precursor doesn't go on depositing with its residues, and no foreign solid is named. One is named only if it's favoured at the end of every dose (in unlimited growth, of the precursor's), among the elements and the incomplete set of compounds, nearly all binary, that were calculated. The face also has to hold over one atom a nm² of each of its foreign elements, even if only in whole ligands, so a solid may be favoured within a window too. Of several, the one that gains most for each of its atoms is named, though another may be more stable. All four functionals put every checked deposition from a halide, a carbonyl or RuO4 too far uphill, by about half of its enthalpy's mean size, so a lack of growth, or etching, may be false even where they agree.", "doubt": "The precursor's carbon has no sink in the model's main runs, so any that stays shuts the face, and limits the growth by assumption. A lack of deposition by the precursor alone, or a window's upper end, is therefore no sign that it's stable. In the other limit, if its carbon can also become graphite with no barrier, which may be too easy, the precursor alone still stops up to 650 °C in rev-vdW-DF2. Other residues, or fragments that don't reach bare C, can still shut the face, so that is no sign of stability either.", "rev-vdW-DF2": {"outcomes": {"50 to 650 °C": "no growth of CoSi2, with solid C favoured"}, "°C": [100, 150, 200, 250, 300, 350, 400], "Co in a cycle": [0.0057, 0, 0, 0, 0, 0, 0], "Si in a cycle": [0.011, 0, 0, 0, 0, 0, 0], "Co from the precursor alone, with no sink for its carbon": [0, 0, 0, 0, 0, 0, 0], "Co from the precursor alone, if its residues can form solids, and its carbon graphite, with no barrier": [0, 0, 0, 0, 0, 0.021, 0], "still_changing_in_the_last_cycle": "100 °C", "C left in broken ligands by its first dose": [13, 13, 12, 9.8, 9.7, 9.4, 8.9], "at_400_°C_where_the_cycles_give_no_growth": {"left_on_each_nm2": {"Si*": 15, "O*": 3.8, "C2*": 2.1, "CH2CCC*": 0.91}, "most_limiting_step": "Co(acac)3* → Co(acac)2* + acac*, in the dose and purge of Co(acac)3. Its barrier on the bare face is 0.74 eV. Made ten times faster both ways, it raises the growth a few cycles later from 1.5e-07 to 7.6e-07, the most of 51 tried that pile up no residue. Over the last 20 of 200 more cycles the mean growth is 3.3e-07 with that haste, and 5.8e-08 without."}}, "r²SCAN+rVV10": {"outcomes": {"50 °C": "no growth of CoSi2, with solid SiO2 favoured", "75 to 650 °C": "no growth of CoSi2, with solid C favoured"}, "°C": [100, 150, 200, 250, 300, 350, 400], "Co in a cycle": [0, 0, 0, 0, 0, 0, 0], "Si in a cycle": [0.0098, 0, 0, 0, 0, 0, 0], "Co from the precursor alone, with no sink for its carbon": [0, 0, 0, 0, 0, 0, 0], "Co from the precursor alone, if its residues can form solids, and its carbon graphite, with no barrier": [0, 0, 0, 0, 0, 0.006, 0], "still_changing_in_the_last_cycle": "125 °C", "C left in broken ligands by its first dose": [12, 11, 10, 9.9, 9.8, 9.6, 9.2], "at_400_°C_where_the_cycles_give_no_growth": {"left_on_each_nm2": {"Si*": 15, "O*": 4.0, "C2*": 1.9, "CH2CCC*": 1.2}, "most_limiting_step": "None was confirmed. Making SiH2I2* → SiHI2* + H* ten times faster both ways raises the growth a few cycles later from 8.1e-08 to 2e-07, the most of 39 tried that pile up no residue, but that gain fades. Over the last 20 of 200 more cycles the mean growth is 1.9e-08 with that haste, and 2.2e-08 without. No other step was followed so long."}}, "optB88-vdW": {"outcomes": {"50 to 650 °C": "no growth of CoSi2, with solid C favoured"}, "°C": [100, 150, 200, 250, 300, 350, 400], "Co in a cycle": [0, 0, 0, 0, 0, 0, 0], "Si in a cycle": [0, 0, 0, 0, 0, 0, 0], "Co from the precursor alone, with no sink for its carbon": [0, 0, 0, 0, 0, 0, 0], "Co from the precursor alone, if its residues can form solids, and its carbon graphite, with no barrier": [0, 0, 0, 0, 0.0082, 0, 0], "still_changing_in_the_last_cycle": "575 °C", "C left in broken ligands by its first dose": [13, 12, 9.7, 9.4, 9.0, 8.8, 8.6], "at_400_°C_where_the_cycles_give_no_growth": {"left_on_each_nm2": {"Si*": 15, "O*": 4.8, "C2*": 1.9, "CH2CCC*": 0.79}, "most_limiting_step": "Co(acac)3* → Co(acac)2* + acac*, in the dose and purge of Co(acac)3. Its barrier on the bare face is 0.67 eV. Made ten times faster both ways, it raises the growth a few cycles later from 3.6e-07 to 3.2e-06, the most of 47 tried that pile up no residue. Over the last 20 of 200 more cycles the mean growth is 1.3e-06 with that haste, and 1.4e-07 without."}}, "RPBE": {"outcomes": {"50 to 650 °C": "no growth of CoSi2"}, "°C": [100, 150, 200, 250, 300, 350, 400], "Co in a cycle": [0, 0, 0, 0, 0, 0.0067, 0.0053], "Si in a cycle": [0, 0, 0, 0, 0.0065, 0.013, 0.011], "Co from the precursor alone, with no sink for its carbon": [0, 0, 0, 0, 0, 0, "etches all within reach"], "Co from the precursor alone, if its residues can form solids, and its carbon graphite, with no barrier": [0, 0, 0, 0, 0, 0, 0], "still_changing_in_the_last_cycle": "350 to 425 °C", "C left in broken ligands by its first dose": [0, 0, 0, 0, 0, 0, 0], "at_400_°C_where_the_cycles_give_no_growth": {"left_on_each_nm2": {"Si*": 15, "Co*": 1.8}, "most_limiting_step": "None was confirmed. Making SiH2I2* → SiHI2* + H* ten times faster both ways raises the growth a few cycles later from 0.0045 to 0.014, the most of 11 tried that pile up no residue, but that gain fades. Over the last 20 of 200 more cycles the mean growth is 0.0011 with that haste, and 0.00083 without. No other step was followed so long."}}, "rev-vdW-DF2, if every adsorbate crowds every other": {"50 to 125 °C": "no growth of CoSi2, with solid C favoured", "150 to 325 °C": "no growth of CoSi2, with solid SiO2 favoured", "350 to 650 °C": "no growth of CoSi2"}, "rev-vdW-DF2, if a metal atom can join or leave the film with one halogen, as at a kink": {"50 to 650 °C": "no growth of CoSi2, with solid C favoured"}}, "one_simulated_cycle": {"about": "Cycle 100 of rev-vdW-DF2's simulation at 400 °C, on each nm². Only the largest amounts are given.", "doses": [{"dose": "Co(acac)3", "gases_given_off_less_taken_up": {}, "left_after_its_purge": {"Si*": 15, "O*": 3.8, "C2*": 2.1, "CH2CCC*": 0.91}, "change_in_solids": {}}, {"dose": "SiH2I2", "gases_given_off_less_taken_up": {"H2(g)": 0.0057}, "left_after_its_purge": {"Si*": 15, "O*": 3.8, "C2*": 2.1, "CH2CCC*": 0.91}, "change_in_solids": {}}]}, "simulated_window_up_to_400_°C": {"rev-vdW-DF2": "none", "r²SCAN+rVV10": "none", "optB88-vdW": "none", "RPBE": "none", "agreement": "No functional has one.", "rev-vdW-DF2, if every adsorbate crowds every other": "none", "rev-vdW-DF2, if a metal atom can join or leave the film with one halogen, as at a kink": "none"}}